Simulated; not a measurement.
{"step": "RhO(MeCp)* → Rh(MeCp)* + O*", "abbreviations": {"MeCp": "methylcyclopentadienyl, C6H7"}, "face": "Rh(111)", "about": "Part of a network of reactions for the thermal atomic layer deposition of Rh on itself. The slab was cut from the crystal at rev-vdW-DF2's lattice (a = 3.811 Å), and is 6.6 Å thick, with its lowest 50% of atoms held. In rev-vdW-DF2's tests of this slab with Cl, CO and an adatom, a finer k-mesh than the energies' moved an energy of adsorption by up to 0.01 eV (0.6%), a wider cell (where the site was the same) by 0.04 eV (2.1%), and more held layers by 0.06 eV (3.0%), where the percentages are of those energies' mean size. The clean slab has no moment in rev-vdW-DF2, but r²SCAN+rVV10 has a magnetic state that is 3 meV an atom lower, which isn't used.", "method": "Plane-wave PAW DFT in our DFT code. rev-vdW-DF2 made the structures and vibrations, from starts that learned potentials proposed, and r²SCAN+rVV10, optB88-vdW and RPBE are single points on those structures. optB88-vdW is close kin to rev-vdW-DF2, so their agreement shows little, and RPBE has no dispersion, so it binds large fragments too weakly. A star marks what is adsorbed. Each fragment is alone in its cell on a clean face, where a film that grows is crowded and rough. Energies are electronic, with no zero-point energy unless they say so. The slab is Rh64, with its lowest 32 atoms held, in a cell of 1.01 nm² by 25 Å, with a dipole correction. Its k-mesh is 2×2 shifted for structures and 3×3 shifted for energies, which are extrapolated from a Gaussian smearing of 0.2 eV. Each energy had a search for lower electronic states. rev-vdW-DF2's also tested for a magnet, and the other methods have spin only where it found one. Wavenumbers are with the slab held still, so by the reduced mass the stretch of a bond to one of its atoms is too low, by up to about half where that atom is much the lighter. Reactants and products are each at their lowest found, and apart, from runs that aren't among those timed here. Atoms count as bonded within 1.22 times the sum of their covalent radii plus 0.1 Å, and hollows of different stacking aren't told apart.", "search": "The learned potential PET-MAD began 18 scans and 40 guesses with the bonds half made, and refined the lowest, which it also tried at 24 other places. Another learned potential climbed from 32 copies of the lowest tops. DFT tried 4 of the lowest paths, and a lower one may exist. Moves between sites and conformers are taken to be faster than the step. One calculator jumped between all these structures, which is the likely cause of any warning on its trajectory's energy.", "known_errors": ["Against 15 barriers of small molecules on Ru, Rh, Ir and NiAl, derived from measurements (three are those of functionals that match molecular beams, one of them RPBE), the mean absolute error was 0.41 eV (46% of the mean size) in rev-vdW-DF2, 0.50 (55%) in r²SCAN+rVV10, 0.35 (39%) in optB88-vdW and 0.16 (18%) in RPBE. On average rev-vdW-DF2 put the 7 from the gas 0.56 eV (77%) too low, the 5 splittings on the surface 0.29 eV (31%) too low and the 3 recombinations 0.28 eV (22%) too high. In rev-vdW-DF2, 29 differences between them of over 0.2 eV (0.87 on average) were 58% off, and 86% had the right sign. So rev-vdW-DF2 missed our pass mark (0.2 eV and 25%, with differences under 50% off and 85% right in sign). RPBE met it. Trends between faces are barely tested. No measured case had a halogen, a precursor or a large ligand, or was on Mo or a silicide.", "In all 26 whole reactions that were checked against tabulated enthalpies (of metal halides, carbonyls and RuO₄), all four methods put the way from the gaseous precursor to the film too far uphill, by a mean 1.6 to 1.9 eV a molecule (47% to 57% of the mean size). Their spread doesn't show this error, and how it's shared among the steps is unknown.", "A random 162 steps were searched again on PET-MAD alone, about three times as hard and from another seed. In rev-vdW-DF2 its top was over 0.1 eV lower (about 14% of a typical barrier) in 24, and that much higher in 11. Only 10 of the lower ones were converged saddles that lead to the products, and those were at most 0.5 eV lower.", "As a test of the program alone, VASP made r²SCAN+rVV10 single points on the same structures for 1099 steps of smaller fragments without spin. Its barriers differed from our DFT code's by a mean 0.004 eV (0.6% of their mean size), and by at most 0.03."], "outcome": "The top is a saddle that was converged on DFT's forces, with a negative curvature along its mode. DFT relaxations from its two sides gave the structures before and after it. Those could stop at 0.05 eV/Å, so either may be a shelf and no true minimum.", "top_above_the_reactants_eV": {"rev-vdW-DF2": 0.16, "r²SCAN+rVV10": 0.16, "optB88-vdW": 0.16, "RPBE": 0.06, "range": "0.10 eV, 74% of their mean size (0.00 eV without RPBE)"}, "reaction_energy_eV": {"rev-vdW-DF2": -0.26, "r²SCAN+rVV10": -0.28, "optB88-vdW": -0.26, "RPBE": -0.34, "range": "0.08 eV, 28% of their mean size (0.02 eV without RPBE)", "signs": "agree"}, "rates": {"about": "By transition-state theory, at kT/h over the highest in free energy of the top and the two sides, with no tunnelling, diffusion or count of equivalent paths. Where two fragments meet, a constant is per site, and is to be multiplied by both coverages. The adsorbate's atoms vibrate harmonically on a rigid slab, with imaginary modes and those under 50 cm⁻¹ raised to that, which understates the entropy of what is loosely bound.", "°C": [200, 300, 400], "forward": {"rev-vdW-DF2_zero_point_change_to_the_top_eV": -0.02, "rev-vdW-DF2_prefactor_over_the_top_at_300_°C_per_s": "1.0e+13", "log10_rate_constant_per_s": {"rev-vdW-DF2": [11.5, 11.8, 12.0], "r²SCAN+rVV10": [11.5, 11.8, 12.0], "optB88-vdW": [11.5, 11.8, 12.0], "RPBE": [12.5, 12.6, 12.7], "range": [1.0, 0.8, 0.7], "range_without_RPBE": [0.0, 0.0, 0.0]}}, "backward": {"rev-vdW-DF2_zero_point_change_to_the_top_eV": -0.02, "rev-vdW-DF2_prefactor_over_the_top_at_300_°C_per_s": "5.8e+12", "log10_rate_constant_per_s": {"rev-vdW-DF2": [8.5, 9.2, 9.8], "r²SCAN+rVV10": [8.2, 9.0, 9.6], "optB88-vdW": [8.5, 9.3, 9.8], "RPBE": [8.6, 9.4, 9.9], "range": [0.4, 0.4, 0.3], "range_without_RPBE": [0.3, 0.3, 0.2]}}}, "in_rev-vdW-DF2": {"apart": {"RhO(MeCp)*": "Rh to 3 Rh; O to 2 Rh", "Rh(MeCp)*": "Rh to 3 Rh", "O*": "O to 3 Rh"}, "along_the_path": {"before": {"eV_against_the_top_on_the_structures_mesh": -0.12, "parting_Rh1–O15_Å": 2.02, "bonded": "Rh to 3 Rh; O to 2 Rh"}, "top": {"eV_against_the_top_on_the_structures_mesh": 0.0, "parting_Rh1–O15_Å": 2.4, "bonded": "Rh to 3 Rh; O to 3 Rh"}, "after": {"eV_against_the_top_on_the_structures_mesh": -0.51, "parting_Rh1–O15_Å": 4.3, "bonded": "Rh to 3 Rh; O to 3 Rh"}}, "at_the_top": {"bonds_to_the_slab_Å": {"Rh1–Rh(s)": [2.54, 2.56, 2.8], "O15–Rh(s)": [2.01, 2.03, 2.13]}, "own_bonds_Å": {"Rh1–C6": 2.22, "C2–C6": 1.49, "Rh1–C7": 2.19, "C6–C7": 1.45, "Rh1–C9": 2.15, "C7–C9": 1.43, "Rh1–C11": 2.15, "C9–C11": 1.45, "Rh1–C13": 2.22, "C6–C13": 1.43, "C11–C13": 1.43}, "bader_charge_e": -0.33, "bader_charges_e": {"Rh1": 0.39, "C2": 0.05, "C6": -0.05, "C7": -0.08, "C9": -0.07, "C11": -0.07, "C13": -0.08, "O15": -0.81}, "work_function_eV": {"clean": 5.43, "with_it": 4.12}, "d_band_centre_of_the_bonded_atoms_when_clean_eV": -1.77, "largest_move_of_a_slab_atom_Å": 0.08, "wavenumbers_cm-1": "111i 17 45 48 88 113 125 133 195 297 337 354 366 383 444 547 563 612 790 796 803 849 883 898 963 1009 1011 1017 1036 1215 1221 1315 1337 1366 1375 1429 1433 1453 2938 3002 3033 3127 3134 3142 3146", "structure_Å": "Rh1 0.00 0.00 2.12; C2 -2.01 0.21 4.70; H3 -2.06 0.21 5.81; H4 -2.57 -0.67 4.34; H5 -2.52 1.11 4.34; C6 -0.59 0.17 4.25; C7 0.20 -1.02 4.04; H8 -0.14 -2.04 4.20; C9 1.48 -0.63 3.54; H10 2.30 -1.30 3.28; C11 1.48 0.81 3.44; H12 2.32 1.42 3.09; C13 0.22 1.30 3.91; H14 -0.10 2.34 3.93; O15 -2.28 0.14 1.37; Rh(s) 1.62 0.95 0.04; Rh(s) 0.33 -1.41 0.03; Rh(s) -1.05 1.02 0.01; Rh(s) -2.40 -1.40 0.07; Rh(s) -3.76 0.97 0.08"}}, "run_times": ["a search for a fragment's poses with the learned potential PET-MAD (79 atoms): 553 s on 16 vCPUs (AMD EPYC).", "a search for a step's saddles with the learned potential PET-MAD (79 atoms): 1,099 s on 16 vCPUs (AMD EPYC).", "rev-vdW-DF2 search for a saddle and its ends in our DFT code, with the learned potential PET-MAD choosing the steps, 2 runs (79 atoms): 500 to 688 s each on 16 vCPUs (AMD EPYC).", "rev-vdW-DF2 relaxation of a slab in our DFT code (64 atoms): 27 s on 16 vCPUs (AMD EPYC).", "rev-vdW-DF2 single point on a slab in our DFT code, with a search for lower electronic states, 3 runs (64 to 79 atoms): 18 to 428 s each on 16 vCPUs (AMD EPYC).", "r²SCAN+rVV10 single point on a slab in our DFT code, with a search for lower electronic states, 2 runs (64 to 79 atoms): 101 to 455 s each on 16 vCPUs (AMD EPYC, Intel Xeon).", "optB88-vdW single point on a slab in our DFT code, with a search for lower electronic states, 2 runs (64 to 79 atoms): 40 to 52 s each on 16 vCPUs (AMD EPYC).", "RPBE single point on a slab in our DFT code, with a search for lower electronic states, 2 runs (64 to 79 atoms): 29 to 168 s each on 16 vCPUs (AMD EPYC, Intel Xeon).", "searches for saddles and their ends with a learned potential, and not DFT (79 atoms): 18 s on one shared H100.", "rev-vdW-DF2 force constants of an adsorbate by finite differences in our DFT code, 3 runs (79 atoms): 693 to 957 s each on 16 vCPUs (AMD EPYC, Intel Xeon)."]}